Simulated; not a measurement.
{"formula": "CaZn(AsO4)F", "space_group": "C2/c", "property": "Seebeck coefficient against doping and temperature", "of": {"carriers": "electrons"}, "method": {"name": "Boltzmann equation at a constant relaxation time, on HSE06's bands with spin–orbit coupling, as our own script fitted them to its levels and r²SCAN's", "program": "The DFT code and BoltzTraP2 26.3.1", "known_error": "In our only tests with gaps over 1 eV in r²SCAN, on three oxides and TiCoSb, whose gaps reach 2.2 eV, it fell short of all 14 measured coefficients, typically by a third."}, "notes": ["BoltzTraP2 interpolated the bands from 274 k-points that symmetry leaves distinct, and misses further points near the edges by about 1 meV.", "Each mass is that of one parabolic band with as many electrons and the same conductivity or Seebeck coefficient.", "The values without an axis are for grains of all orientations side by side. In so low a symmetry the axes are the conductivity's principal ones, which are found anew at each doping and temperature.", "While one sign of carrier conducts, the coefficient depends on how the relaxation time changes with energy, and not on its length. The second set of values has scattering in proportion to the density of states, which in doped crystals missed measurements by more, nearly always falling short, and sometimes had the wrong sign.", "The highest power factor is sought among the dopings of 10¹⁷ to 10²¹ per cm³ that give the coefficient the carriers' own sign, and leave the Fermi level within 0.5 eV of the gap.", "Doping only moves the Fermi level in the static crystal's bands, which is crude at 10²¹ per cm³. Phonon drag and polarons are left out, and whether the crystal can be so doped or so heated isn't calculated.", "The remaining notes are on the crystal's structure and ground state.", "The gap in r²SCAN is typically 20 to 30% too narrow, by our tests."], "caution": "Some of these results are doubtful; see the notes after them.", "structure": {"cell": {"a": 6.704, "b": 9.008, "c": 7.139, "beta": 113.96}, "sites": [["Ca", "4e", 0, 0.3359, 0.25], ["Zn", "4a", 0, 0, 0], ["As", "4e", 0, 0.6801, 0.25], ["O", "8f", 0.1165, 0.2155, 0.6241], ["O", "8f", 0.1771, 0.4369, 0.9255], ["F", "4e", 0, 0.0888, 0.25]], "relaxed_in": "r²SCAN", "starting_structure": "a calculated one from the Open Quantum Materials Database"}, "values": {"net_doping_per_cm3": [1e+18, 1e+19, 1e+20, 1e+21], "seebeck_coefficient_microvolt_per_K": {"300 K": [-382, -193, -58, null], "600 K": [-472, -277, -108, null], "900 K": [-525, -328, -148, null]}, "seebeck_coefficient_with_scattering_by_density_of_states_microvolt_per_K": {"300 K": [-332, -152, -37, null], "600 K": [-423, -231, -74, null], "900 K": [-475, -280, -106, null]}, "seebeck_coefficient_by_axis_microvolt_per_K": {"best conducting": {"300 K": [-382, -193, -58, null], "600 K": [-472, -277, -108, null], "900 K": [-525, -329, -148, null]}, "second": {"300 K": [-382, -193, -58, null], "600 K": [-472, -277, -108, null], "900 K": [-525, -328, -148, null]}, "third": {"300 K": [-381, -193, -58, null], "600 K": [-472, -277, -108, null], "900 K": [-525, -328, -148, null]}}, "conductivity_over_relaxation_time_1e18_per_ohm_m_s": {"300 K": [0.066, 0.66, 6.3, null], "600 K": [0.065, 0.64, 6.2, null], "900 K": [0.063, 0.63, 6.1, null]}, "conductivity_over_relaxation_time_by_axis_1e18_per_ohm_m_s": {"best conducting": {"300 K": [0.068, 0.68, 6.5, null], "600 K": [0.067, 0.66, 6.4, null], "900 K": [0.065, 0.65, 6.2, null]}, "second": {"300 K": [0.068, 0.68, 6.5, null], "600 K": [0.066, 0.66, 6.4, null], "900 K": [0.065, 0.64, 6.2, null]}, "third": {"300 K": [0.062, 0.62, 5.9, null], "600 K": [0.061, 0.6, 5.8, null], "900 K": [0.059, 0.59, 5.7, null]}}, "fermi_level_above_the_conduction_band_bottom_eV": {"300 K": [-0.05, 0.02, 0.18, null], "600 K": [-0.15, -0.03, 0.17, null], "900 K": [-0.28, -0.09, 0.15, null]}, "conductivity_mass_in_electron_masses": {"300 K": [0.43, 0.43, 0.45, null], "600 K": [0.44, 0.44, 0.46, null], "900 K": [0.45, 0.45, 0.47, null]}, "seebeck_mass_in_electron_masses": {"300 K": [0.42, 0.42, 0.43, null], "600 K": [0.42, 0.42, 0.43, null], "900 K": [0.43, 0.43, 0.43, null]}, "highest_power_factor_over_relaxation_time_1e10_W_per_m_K2_s": {"300 K": 2.7, "600 K": 7.4, "900 K": 13}, "doping_at_that_power_factor_per_cm3": {"300 K": 2e+19, "600 K": 7e+19, "900 K": 1e+20}, "seebeck_coefficient_at_that_power_factor_microvolt_per_K": {"300 K": -131, "600 K": -134, "900 K": -135}, "gap_of_these_bands_eV": 5.33}, "ground_state": {"method": "r²SCAN", "program": "dft", "energy_above_hull_meV_per_atom": 11, "magnetic_order": "none"}, "notes_on_the_results": {"notes": ["The bands are r²SCAN's, corrected by a fit to HSE06's own levels at 52 k-points. Near the edges the fit misses a point that is left out of it by about 10 meV, on average.", "The bands have a gap of 5.33 eV, against a gap of 4.01 eV in r²SCAN with spin–orbit coupling.", "Within 0.3 eV of their bottom, the conduction bands have minima at Γ (one valley).", "A null Seebeck coefficient at one doping is where the Fermi level would lie over 0.5 eV beyond the gap, which wasn't calculated."]}, "run_times": {"this_property": ["r²SCAN+SOC single point with band energies, 7 runs (16 atoms, 48 k-points): from 12 s (bands at 6 k-points) to 56 s (bands at 104 k-points) on 16 vCPUs (Intel Xeon), summing to 3.3 min.", "Gaussian-process model of a hybrid's correction to the bands, 4 runs: 2 to 3 s each on 4 vCPUs (AMD EPYC), summing to 11 s.", "HSE06+SOC single point with band energies, 3 runs (16 atoms, 3×3×3 k-mesh, light settings): from 66 s (bands at 12 k-points) to 3.8 min (bands at 18 k-points) on 16 vCPUs, summing to 6.9 min.", "BoltzTraP2, band interpolation and Boltzmann transport (16 atoms, 11 bands, 274 irreducible k-points): 7 s on 4 vCPUs (AMD EPYC).", "BoltzTraP2, band interpolation and search for valleys (16 atoms, 11 bands, 274 irreducible k-points): 3 s on 4 vCPUs (AMD EPYC).", "Together these used 2.7 vCPU-hours."]}}